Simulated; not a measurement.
{"formula": "Cu2ZnSiTeSe3", "space_group": "Cm", "property": "Seebeck coefficient against doping and temperature", "of": {"carriers": "holes"}, "method": {"name": "Boltzmann equation at a constant relaxation time, on HSE06's bands with spin–orbit coupling, as our own script fitted them to its levels and r²SCAN's", "program": "The DFT code and BoltzTraP2 26.3.1", "known_error": "In our tests on 16 doped crystals with gaps under 1 eV in r²SCAN, it missed 66 measured coefficients by 20 μV/K in the median, and nine in ten by under 70."}, "notes": ["BoltzTraP2 interpolated the bands from 555 k-points that symmetry leaves distinct, and misses further points near the edges by about 1 meV.", "Each mass is that of one parabolic band with as many holes and the same conductivity or Seebeck coefficient.", "The values without an axis are for grains of all orientations side by side. In so low a symmetry the axes are the conductivity's principal ones, which are found anew at each doping and temperature.", "While one sign of carrier conducts, the coefficient depends on how the relaxation time changes with energy, and not on its length. The second set of values has scattering in proportion to the density of states, which in doped crystals missed measurements by more, nearly always falling short, and sometimes had the wrong sign.", "Doping only moves the Fermi level in the static crystal's bands, which is crude at 10²¹ per cm³. Phonon drag and polarons are left out, and whether the crystal can be so doped or so heated isn't calculated.", "The remaining notes are on the crystal's structure and ground state.", "r²SCAN puts Cu's and Ag's filled d levels too high, so such a compound's gap is typically 0.6 to 1.1 eV too narrow, and can close."], "structure": {"cell": {"a": 8.013, "b": 7.932, "c": 6.888, "beta": 124.97}, "sites": [["Cu", "4b", 0, 0.2351, 0], ["Zn", "2a", 0.4957, 0, 0.4789], ["Si", "2a", 0.9779, 0, 0.4797], ["Te", "2a", 0.3614, 0, 0.7488], ["Se", "2a", 0.873, 0, 0.7303], ["Se", "4b", 0.3649, 0.264, 0.2343]], "relaxed_in": "r²SCAN", "starting_structure": "a calculated one from the Open Quantum Materials Database"}, "values": {"net_doping_per_cm3": [1e+18, 1e+19, 1e+20, 1e+21], "seebeck_coefficient_microvolt_per_K": {"300 K": [429, 241, 104, 65], "600 K": [572, 378, 211, 110], "900 K": [669, 473, 289, 143]}, "seebeck_coefficient_with_scattering_by_density_of_states_microvolt_per_K": {"300 K": [343, 161, 35, 18], "600 K": [459, 265, 97, 36], "900 K": [533, 342, 160, 58]}, "seebeck_coefficient_by_axis_microvolt_per_K": {"best conducting": {"300 K": [427, 239, 100, 67], "600 K": [567, 373, 206, 110], "900 K": [664, 468, 284, 139]}, "second": {"300 K": [438, 250, 110, 52], "600 K": [575, 380, 207, 97], "900 K": [662, 466, 279, 134]}, "third": {"300 K": [417, 234, 121, 76], "600 K": [608, 416, 258, 132], "900 K": [721, 527, 341, 178]}}, "conductivity_over_relaxation_time_1e18_per_ohm_m_s": {"300 K": [0.062, 0.59, 4.7, 35], "600 K": [0.047, 0.46, 4.2, 34], "900 K": [0.039, 0.39, 3.7, 32]}, "conductivity_over_relaxation_time_by_axis_1e18_per_ohm_m_s": {"best conducting": {"300 K": [0.13, 1.2, 9.5, 66], "600 K": [0.095, 0.93, 8.3, 65], "900 K": [0.077, 0.77, 7.3, 61]}, "second": {"300 K": [0.044, 0.43, 3.7, 25], "600 K": [0.036, 0.36, 3.3, 24], "900 K": [0.03, 0.3, 2.8, 22]}, "third": {"300 K": [0.013, 0.12, 0.94, 13], "600 K": [0.011, 0.11, 1.1, 12], "900 K": [0.011, 0.11, 1.1, 13]}}, "undoped_seebeck_coefficient_microvolt_per_K": {"900 K": -390}, "undoped_seebeck_coefficient_with_scattering_by_density_of_states_microvolt_per_K": {"900 K": -676}, "undoped_seebeck_coefficient_by_axis_microvolt_per_K": {"best conducting": {"900 K": -238}, "second": {"900 K": -449}, "third": {"900 K": -647}}, "undoped_conductivity_over_relaxation_time_1e18_per_ohm_m_s": {"900 K": 0.0019}, "undoped_conductivity_over_relaxation_time_by_axis_1e18_per_ohm_m_s": {"best conducting": {"900 K": 0.0028}, "second": {"900 K": 0.0017}, "third": {"900 K": 0.0013}}, "undoped_carriers_of_each_sign_per_cm3": {"900 K": 1.2e+16}, "fermi_level_below_the_valence_band_top_eV": {"300 K": [-0.06, 0.01, 0.1, 0.29], "600 K": [-0.2, -0.07, 0.06, 0.27], "900 K": [-0.37, -0.19, 0.0, 0.24]}, "conductivity_mass_in_electron_masses": {"300 K": [0.46, 0.48, 0.6, 0.81], "600 K": [0.6, 0.61, 0.67, 0.84], "900 K": [0.72, 0.72, 0.75, 0.88]}, "seebeck_mass_in_electron_masses": {"300 K": [0.61, 0.63, 0.81, 2.2], "600 K": [0.92, 0.94, 1.1, 2.0], "900 K": [1.3, 1.3, 1.4, 1.9]}, "highest_power_factor_over_relaxation_time_1e10_W_per_m_K2_s": {"300 K": 15, "600 K": 40, "900 K": 65}, "doping_at_that_power_factor_per_cm3": {"300 K": 1e+21, "600 K": 1e+21, "900 K": 1e+21}, "seebeck_coefficient_at_that_power_factor_microvolt_per_K": {"300 K": 65, "600 K": 110, "900 K": 143}, "with_a_coefficient_of_at_least_100_microvolt_per_K": {"highest_power_factor_over_relaxation_time_1e10_W_per_m_K2_s": {"300 K": 5.2}, "doping_at_that_power_factor_per_cm3": {"300 K": 1e+20}, "seebeck_coefficient_at_that_power_factor_microvolt_per_K": {"300 K": 101}}, "gap_of_these_bands_eV": 1.27}, "ground_state": {"method": "r²SCAN", "program": "dft", "energy_above_hull_meV_per_atom": 30, "magnetic_order": "none"}, "notes_on_the_results": {"notes": ["The bands are r²SCAN's, corrected by a fit to HSE06's own levels at 40 k-points. Near the edges the fit misses a point that is left out of it by about 5 meV, on average.", "The bands have a gap of 1.27 eV, against a gap of 0.63 eV in r²SCAN with spin–orbit coupling.", "Within 0.3 eV of their top, the valence bands have maxima at Γ (one valley), at Γ (one valley, 0.18 eV lower) and at the zone-boundary point k = (0, 1, 0) (one valley, 0.27 eV lower). Here k is in the reciprocal axes of the conventional cell. Valleys with a barrier of under 15 meV between them count as one.", "The undoped values hang on the gap, and the coefficient above all on the assumption that electrons and holes have the same relaxation time. At 900 K they hold only for a perfect crystal, since a real one's defects can outnumber so few carriers. At 300 and 600 K the gap is too wide for the sums to give them.", "The highest power factor is sought among the dopings of 10¹⁷ to 10²¹ per cm³ that give the coefficient the carriers' own sign, and leave the Fermi level within 0.5 eV of the gap. At 300, 600 and 900 K it is still rising at one of those limits. At 300 K its coefficient is under 100 μV/K in size, so the carriers' own conduction of heat would leave a poor thermoelectric."]}, "run_times": {"this_property": ["r²SCAN+SOC single point with band energies, 9 runs (8 atoms, 5×5×5 k-mesh): from 20 s (bands at 10 k-points) to 53 s (bands at 115 k-points) on 16 vCPUs (AMD EPYC), summing to 5.2 min.", "Gaussian-process model of a hybrid's correction to the bands, 3 runs: 3 to 7 s each on 4 vCPUs (AMD EPYC), summing to 14 s.", "HSE06+SOC single point with band energies, 2 runs (8 atoms, 3×3×3 k-mesh, light settings): 2.1 min (bands at 12 k-points) and 2.7 min (bands at 18 k-points) on 16 vCPUs (AMD EPYC).", "BoltzTraP2, band interpolation and Boltzmann transport (8 atoms, 10 bands, 555 irreducible k-points): 32 s on 4 vCPUs (AMD EPYC).", "BoltzTraP2, band interpolation and search for valleys (8 atoms, 10 bands, 555 irreducible k-points): 28 s on 4 vCPUs (AMD EPYC).", "Together these used 2.7 vCPU-hours."]}}